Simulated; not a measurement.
{"formula": "VP2O7", "space_group": "P2_1", "property": "spontaneous polarisation and its reversal", "method": {"name": "r²SCAN+U (U = 1 eV on V), with a search for a non-polar structure from which the Berry phase could be followed, at 0 K", "program": "The DFT code, with our own scripts for that search", "known_error": "The error of these figures isn't known, since our tests against measurement counted no such run."}, "notes": ["The remaining notes are on the crystal's structure and ground state.", "r²SCAN+U can choose the wrong magnetic order, or give one to a crystal that really has none.", "A U can give moments to a compound with one d electron that really has none, as it does the metal SrVO₃, and VO₂, whose ions really pair."], "caution": "The crystal's structure or ground state is in some doubt; see the notes after the results.", "values": {"spontaneous_polarisation_μC_per_cm2": null, "switching_barrier_upper_bound_meV_per_atom": null, "polar_well_depth_upper_bound_meV_per_atom": null, "ideal_switching_field_upper_bound_MV_per_cm": null, "reference_energy_above_the_crystal_meV_per_atom": null, "reference_structure": {"space_group": "P-1", "cell": {"a": 4.808, "b": 6.419, "c": 8.365, "alpha": 88.72, "beta": 87.2, "gamma": 69.03}, "sites": [["V", "1a", 0, 0, 0], ["V", "1h", 0.5, 0.5, 0.5], ["P", "2i", 0.0093, 0.6541, 0.3021], ["P", "2i", 0.4109, 0.1644, 0.2176], ["O", "2i", 0.0036, 0.7648, 0.1379], ["O", "2i", 0.1249, 0.1375, 0.1616], ["O", "2i", 0.134, 0.7452, 0.4352], ["O", "2i", 0.2492, 0.4212, 0.6648], ["O", "2i", 0.3062, 0.4157, 0.2856], ["O", "2i", 0.3912, 0.8371, 0.9359], ["O", "2i", 0.4258, 0.982, 0.6555]]}}, "structure": {"cell": {"a": 4.803, "b": 7.903, "c": 6.893, "beta": 106.02}, "sites": [["V", "2a", 0.2124, 0, 0.2264], ["P", "2a", 0.2332, 0.2688, 0.602], ["P", "2a", 0.3929, 0.682, 0.0094], ["O", "2a", 0.0301, 0.8249, 0.33], ["O", "2a", 0.1359, 0.1668, 0.411], ["O", "2a", 0.1563, 0.5507, 0.9631], ["O", "2a", 0.2797, 0.8603, 0.0146], ["O", "2a", 0.4108, 0.1389, 0.7687], ["O", "2a", 0.4114, 0.1722, 0.1315], ["O", "2a", 0.4252, 0.4191, 0.5905]], "relaxed_in": "r²SCAN+U (U = 1 eV on V)", "starting_structure": "a measured one from the Crystallography Open Database"}, "ground_state": {"method": "r²SCAN+U", "program": "dft", "energy_above_hull_meV_per_atom": 0, "magnetic_order": "ferromagnetic", "kind_of_order_is_decided_in_this_method": false}, "notes_on_the_results": {"notes": ["No polarisation or barrier is given. The reference is a non-polar structure halfway to the reversed crystal, but its moments aren't the crystal's. Routes that move the atoms far, as a large turn of a group does, or that shear the cell much, as sliding layers do, aren't tried.", "Relaxed with its symmetry held, the reference came out 165 meV per atom above the crystal. It is given with its own axes, origin and order of sites.", "With a U this crystal's electrons have several states, which weren't searched again in the reference. That could therefore lie lower, so its energy, the well's depth and the field aren't given as values.", "The remaining notes are on the crystal's structure and ground state.", "The magnetic order is undecided, since the lowest states are too close to rank with confidence.", "The gap depends on the order: in r²SCAN+U and on the same k-points, another state, with opposed spins and no net moment, has a gap that is 0.26 eV wider."]}, "run_times": {"this_property": ["r²SCAN+U relaxation, 2 runs (20 atoms, spin-polarised): 70 s (80 k-points, 2 steps) and 4.6 min (48 k-points, 20 steps) on 16 vCPUs.", "r²SCAN+U single point (20 atoms, 168 k-points, spin-polarised): 84 s on 16 vCPUs (Intel Xeon).", "r²SCAN+U single point with band energies, 2 runs (20 atoms, 168 k-points, spin-polarised): 39 s (bands at 52 k-points) and 63 s (bands at 305 k-points) on 16 vCPUs (AMD EPYC).", "Together these used 2.4 vCPU-hours."]}}